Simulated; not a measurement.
{"formula": "CaY4Ag5", "space_group": "P4/mmm", "property": "relaxed structure and formation energy", "method": {"name": "r²SCAN", "program": "dft", "known_error": "On alloys and other crystals with few anions or none in our tests, it missed measured formation enthalpies by 0.05 eV per atom and volumes by 1.5% on average. Its competing phases and elements may have used any of our builds. Put on one zero, their energies agreed within 0.13 meV per atom in nine of ten, but about one magnetic run in fifty ended in another state."}, "notes": ["A learned potential took the relaxation's first steps, and DFT finished it. No distortion of lower symmetry was looked for, except any that an order of spins or orbitals brings, so the crystal may be unstable against one.", "The hull is built from a list of measured and predicted phases of these elements, in the same method. Most of those were relaxed by a learned potential and then loosely by DFT, which in a few left the potential's cell as it was.", "In our tests the cohesive energies of 22 transition metals missed by 0.4 eV per atom on average, and a compound carries its elements' errors in proportion.", "The states at the Fermi level are averaged over about 0.1 eV.", "A label such as Y1 counts that element's sites, in the structure's order.", "The formation energy is relative to fcc Ca, hcp Y (ferromagnetic in r²SCAN, unlike the real metal; the moments lower that metal by about 40 meV per Y atom) and fcc Ag.", "Our list of phases has no other structure of this formula, so none was compared."], "values": {"formation_energy_eV_per_atom": -0.314, "energy_above_hull_meV_per_atom": 6, "cohesive_energy_eV_per_atom": 3.61, "band_gap_eV": 0.0, "states_at_fermi_level_per_eV_per_atom": 0.6, "unenhanced_sommerfeld_coefficient_mJ_per_K2_per_mol_of_atoms": 1.41, "density_g_per_cm3": 6.44, "volume_Å3_per_atom": 24.09, "magnetic_order": "none", "dimensions_of_bonding": 3, "is_polar": false, "nearest_neighbours_Å": {"Y–Ag": 3.08, "Ca–Ag": 3.25}, "neighbours": {"Ca": "8 Ag at 3.25 Å, 4 Ca at 3.63 Å and 2 Y at 3.70 Å", "Y1": "8 Ag (4 at 3.08 and 4 at 3.14 Å), 5 Y (4 at 3.63 and 1 at 3.64 Å) and 1 Ca at 3.70 Å", "Y2": "8 Ag (4 at 3.14 and 4 at 3.15 Å) and 6 Y (1 at 3.61, 4 at 3.63 and 1 at 3.64 Å)", "Ag1": "8 Y at 3.14 Å and 6 Ag (4 at 3.63 and 2 at 3.64 Å)", "Ag2": "4 Y at 3.08 Å, 4 Ca at 3.25 Å and 5 Ag (1 at 3.52 and 4 at 3.63 Å)", "Ag3": "8 Y (4 at 3.14 and 4 at 3.15 Å) and 6 Ag (1 at 3.52, 4 at 3.63 and 1 at 3.64 Å)"}, "lowest_mixture_of_other_formulas": [{"formula": "YAg", "space_group": "Pm-3m", "share_of_atoms": 0.8, "formation_energy_eV_per_atom": -0.323, "structure_is_from": "the Materials Project"}, {"formula": "CaAg", "space_group": "Pnma", "share_of_atoms": 0.2, "formation_energy_eV_per_atom": -0.308, "structure_is_by_analogy": true}], "energy_above_that_mixture_meV_per_atom": 6}, "structure": {"cell": {"a": 3.629, "c": 18.29}, "sites": [["Ca", "1a", 0, 0, 0], ["Y", "2g", 0, 0, 0.2023], ["Y", "2g", 0, 0, 0.4012], ["Ag", "1d", 0.5, 0.5, 0.5], ["Ag", "2h", 0.5, 0.5, 0.1089], ["Ag", "2h", 0.5, 0.5, 0.3012]], "relaxed_in": "r²SCAN", "before_relaxation": {"source": "a calculated one from the Open Quantum Materials Database", "space_group": "P4/mmm", "cell": {"a": 3.635, "c": 18.303}, "sites": [["Ca", "1a", 0, 0, 0], ["Y", "2g", 0, 0, 0.202], ["Y", "2g", 0, 0, 0.4009], ["Ag", "1d", 0.5, 0.5, 0.5], ["Ag", "2h", 0.5, 0.5, 0.1073], ["Ag", "2h", 0.5, 0.5, 0.3011]]}}, "notes_on_the_results": {"notes": ["The CaAg in the mixture lies 2 meV per atom below a measured form, which is in space group Cmcm (COD 1509163).", "The relaxed crystal is itself among the listed phases, one from OQMD.", "No lower state came from starting with parallel or opposed spins."]}, "run_times": {"relaxation_and_ground_state": ["The learned potential PET-MAD, first guess at the structure, which DFT may not use (10 atoms): 12 s on 4 vCPUs (AMD EPYC).", "r²SCAN single point, 11 runs: from 10 s (10 atoms, 162 k-points, light settings) to 31 s (20 atoms, 64 k-points, spin-polarised, light settings) on 4 vCPUs (AMD EPYC), summing to 3.3 min.", "r²SCAN single point (20 atoms, 81 k-points, spin-polarised, light settings): 13 s on 16 vCPUs (AMD EPYC).", "r²SCAN relaxation (10 atoms, 162 k-points, 4 steps): 8 s on 16 vCPUs (AMD EPYC).", "r²SCAN single point with band energies (10 atoms, 256 k-points, bands at 124 k-points): 14 s on 16 vCPUs (AMD EPYC).", "Together these used 23 vCPU-minutes."]}}